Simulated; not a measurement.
{"formula": "V3P", "space_group": "I-4", "property": "relaxed structure and formation energy", "method": {"name": "r²SCAN", "program": "dft", "known_error": "On compounds other than oxides and halides in our tests, it missed measured formation enthalpies by 0.06 eV per atom and volumes by 1.6% on average. Its competing phases and elements may have used any of our builds. Put on one zero, their energies agreed within 0.13 meV per atom in nine of ten, but about one magnetic run in fifty ended in another state."}, "notes": ["A learned potential took the relaxation's first steps, and DFT finished it. No distortion of lower symmetry was looked for, except any that an order of spins or orbitals brings, so the crystal may be unstable against one.", "The hull is built from a list of measured and predicted phases of these elements, in the same method. Most of those were relaxed by a learned potential and then loosely by DFT, which in a few left the potential's cell as it was.", "In our tests the cohesive energies of 22 transition metals missed by 0.4 eV per atom on average, and a compound carries its elements' errors in proportion.", "The states at the Fermi level are averaged over about 0.1 eV.", "A label such as V1 counts that element's sites, in the structure's order.", "The formation energy is relative to bcc V and black P (measured enthalpies usually start from red P or else from white P, which lies higher)."], "structure": {"cell": {"a": 9.307, "c": 4.702}, "sites": [["V", "8g", 0.0127, 0.1454, 0.2393], ["V", "8g", 0.0813, 0.5935, 0.012], ["V", "8g", 0.1941, 0.7183, 0.4934], ["P", "8g", 0.0246, 0.21, 0.7386]], "relaxed_in": "r²SCAN", "before_relaxation": {"source": "a calculated one from the Alexandria database", "space_group": "I-4", "cell": {"a": 9.36, "c": 4.722}, "sites": [["V", "8g", 0.0136, 0.1451, 0.2393], ["V", "8g", 0.0816, 0.5942, 0.0124], ["V", "8g", 0.1928, 0.7184, 0.4942], ["P", "8g", 0.0255, 0.2099, 0.7387]]}}, "values": {"formation_energy_eV_per_atom": -0.72, "energy_above_hull_meV_per_atom": 16, "cohesive_energy_eV_per_atom": 5.07, "band_gap_eV": 0.0, "states_at_fermi_level_per_eV_per_atom": 0.71, "unenhanced_sommerfeld_coefficient_mJ_per_K2_per_mol_of_atoms": 1.66, "density_g_per_cm3": 5.99, "volume_Å3_per_atom": 12.73, "magnetic_order": "none", "dimensions_of_bonding": 3, "is_polar": false, "nearest_neighbours_Å": {"V–V": 2.31, "V–P": 2.36}, "neighbours": {"V1": "4 P (1 at 2.36 and 3 at 2.43 Å) and 11 V at 2.60 to 3.25 Å", "V2": "12 V (1 at 2.31 and 11 at 2.73 to 2.97 Å) and 2 P at 2.36 and 2.44 Å", "V3": "3 P (1 at 2.37, 1 at 2.43 and 1 at 2.63 Å) and 11 V at 2.60 to 3.25 Å [1 more P at 3.30 Å]", "P": "9 V at 2.36 to 2.63 Å"}, "lowest_mixture_of_other_formulas": [{"formula": "V2P", "space_group": "Pnma", "share_of_atoms": 0.75, "formation_energy_eV_per_atom": -0.871, "structure_is_from": "the Materials Project"}, {"formula": "V", "share_of_atoms": 0.25}], "energy_above_that_mixture_meV_per_atom": -66}, "notes_on_the_results": {"notes": ["Through its 4 P, V1 shares edges with 7 V, and corners with 18 V (V–P–V 67 to 151°). Through its 2 P, V2 shares an edge with 1 V, and corners with 14 V (V–P–V 66 to 146°). Through its 3 P, V3 shares edges with 3 V, and corners with 18 V (V–P–V 63 to 142°).", "The crystal lies 16 meV per atom above another structure of this formula, one from the Materials Project in space group P4_2/n. That structure has a formation energy of −0.735 eV per atom and 12.7 Å³ per atom, and is listed with 32 atoms in its primitive cell. On its own mesh of k-points, that structure's gap is zero in r²SCAN. The Materials Project or the COD lists a sample in that space group.", "The relaxed crystal is itself among the listed phases, one built by analogy.", "No lower state came from starting with parallel or opposed spins."]}, "run_times": {"relaxation_and_ground_state": ["The learned potential PET-OMat, first guess at the structure, which DFT may not use (16 atoms): 14 s on 4 vCPUs (AMD EPYC).", "r²SCAN single point, 3 runs (16 atoms): from 9 s (160 k-points, light settings) to 16 s (45 k-points, spin-polarised) on 4 vCPUs (Intel Xeon), summing to 36 s.", "r²SCAN single point, 16 runs: from 11 s (16 atoms, 160 k-points, spin-polarised, light settings) to 1.9 min (32 atoms, 96 k-points, spin-polarised, light settings) on 16 vCPUs (Intel Xeon), summing to 9.5 min.", "r²SCAN relaxation (16 atoms, 180 k-points, 7 steps): 30 s on 16 vCPUs (Intel Xeon).", "r²SCAN single point with band energies (16 atoms, 320 k-points, bands at 166 k-points): 22 s on 16 vCPUs (Intel Xeon).", "Together these used 2.8 vCPU-hours."]}}